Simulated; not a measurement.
{"formula": "Y6Al3S14", "space_group": "P3", "property": "plasma frequency and Fermi velocity", "method": {"name": "r²SCAN", "program": "The DFT code and BoltzTraP2 26.3.1", "known_error": "In our tests on 28 metals, its plasma frequencies missed the measured ones by 13% in the median and were mostly too high, most of all in the magnets Fe and FeSn, at 1.7 and 2.6 times the measured."}, "notes": ["BoltzTraP2 interpolated the bands from 230 irreducible k-points. The sums over the Fermi surface are at 300 K, without spin–orbit coupling. The plasma frequency is Drude's, unscreened. All electrons are taken to have one mean free path λ, which isn't calculated. Correlations that make electrons heavier are left out.", "These are the figures of the magnetic order that is given, and can change much with that order."], "caution": "The crystal's structure or ground state is in some doubt; see the notes after the results.", "values": {"plasma_frequency_eV": 0.69, "rms_fermi_velocity_1e5_m_per_s": 1.18, "resistivity_times_mean_free_path_1e-16_ohm_m2": 141, "lowest_plasma_frequency_eV": 0.26, "highest_plasma_frequency_eV": 0.83, "resistivity_times_mean_free_path_along_best_axis_1e-16_ohm_m2": 102, "resistivity_times_mean_free_path_along_worst_axis_1e-16_ohm_m2": 596, "spin_polarisation_of_current_percent": -82}, "structure": {"cell": {"a": 9.564, "c": 6.154}, "sites": [["Y", "3d", 0.0374, 0.4864, 0], ["Y", "3d", 0.2877, 0.1796, 0.493], ["Al", "1a", 0, 0, 0.0656], ["Al", "1b", "1/3", "2/3", 0.5714], ["Al", "1c", "2/3", "1/3", 0.6791], ["S", "1a", 0, 0, 0.7044], ["S", "1b", "1/3", "2/3", 0.209], ["S", "3d", 0.0962, 0.2432, 0.2205], ["S", "3d", 0.1909, 0.7665, 0.727], ["S", "3d", 0.4289, 0.2301, 0.8913], ["S", "3d", 0.5306, 0.0972, 0.4255]], "relaxed_in": "r²SCAN", "starting_structure": "a calculated one from the Alexandria database"}, "ground_state": {"method": "r²SCAN", "program": "dft", "energy_above_hull_meV_per_atom": 46, "magnetic_order": "ferromagnetic", "kind_of_order_is_decided_in_this_method": false}, "notes_on_the_results": {"notes": ["The plasma frequency is 0.83 eV in the ab plane and 0.26 along c, with a root mean square of 0.69.", "The resistivity times λ is 102 × 10⁻¹⁶ Ω m² in the ab plane and 596 along c, with a harmonic mean of 141.", "The mean plasma frequency is 0.21 eV for the majority spin and 0.66 eV for the minority spin, which add in squares. In these sums the two spins have 0.02 and 0.26 states per eV and atom, with root-mean-square velocities of 1.19 and 1.18 × 10⁵ m/s. With one relaxation time, the current's spin polarisation is 82%, in favour of the minority spin.", "The remaining notes are on the crystal's structure and ground state.", "The magnetic order is undecided, since the lowest states are too close to rank with confidence. DFT often gives a metal weak moments that the real one lacks, so this one's may not be real.", "The ground state's Fermi level lies about 0.2 eV below a gap of about 2.7 eV, with 1 hole between them for every 23 atoms. A functional without exact exchange, or a high symmetry, can spread out a carrier that the real crystal traps."]}, "run_times": {"this_property": ["r²SCAN single point with band energies, 5 runs (23 atoms, 216 k-points, spin-polarised): from 47 s (bands at 94 k-points) to 4.3 min (bands at 320 k-points) on 16 vCPUs, summing to 10 min.", "BoltzTraP2, band interpolation and Boltzmann transport, 3 runs (23 atoms): from 3 s (10 bands, 34 irreducible k-points) to 3 s (10 bands, 230 irreducible k-points) on 4 vCPUs (AMD EPYC), summing to 9 s.", "Together these used 2.8 vCPU-hours."]}}